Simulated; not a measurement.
{"formula": "CaCu2F6", "space_group": "C2/m", "property": "phonon spectrum", "method": {"name": "harmonic phonons by finite displacements in r²SCAN", "program": "Our DFT code for the forces and phonopy 4.13 for the interpolation, with our own scripts for the force constants and sums", "known_error": "In our tests of r²SCAN, 11 of 136 crystals with a measured structure had an imaginary mode, and in 7 crystals whose lowest mode was at 20i to 73i cm⁻¹, VASP's lay within 9 cm⁻¹ of it."}, "notes": ["The force constants are from frozen waves at 8 distinct wavevectors, on a superlattice that is at least 7 Å across.", "Its magnetic state has less symmetry than its space group, as has any distortion that comes with it, which can split modes, and where it makes two kinds of one named point, the softer is listed.", "The LO–TO splitting is from Born charges and ε∞ found by perturbation theory in our DFT code with PBEsol+U, on the crystal as relaxed in PBEsol+U, with a U of 7 eV on Cu, so the longitudinal modes and the highest frequency are less sure than the rest.", "The optical frequencies at Γ are without the shift of the longitudinal modes.", "The zone's boundary is listed only where a wave doubles the cell.", "The dispersion's lines are in the reciprocal axes of the conventional cell, and run from Γ up to the wave that doubles the primitive cell. A point with * is interpolated, which is least sure for the lowest branches, and can make a real mode imaginary. At ζ = 0 the longitudinal modes have their shift for that direction. On a superlattice under 10 Å across, a low mode with * can be off by half or more, as one was in our test of HfVGe. The moments make some equivalent directions unlike. Each line is only one of those, and its indices don't say which.", "A negative frequency is an imaginary one.", "Wavevectors q are in the reciprocal axes of the conventional cell.", "The remaining notes are on the crystal's structure and ground state.", "r²SCAN can choose the wrong magnetic order, or give one to a crystal that really has none."], "caution": "Some of these results are doubtful; see the notes after them.", "values": {"has_imaginary_modes": true, "most_imaginary_frequency_cm-1": -64, "most_imaginary_at": "q = (1/2, 1/2, 0)", "highest_frequency_cm-1": 577, "optical_frequencies_at_gamma_cm-1": [76, 81, 88, 146, 147, 148, 173, 174, 175, 190, 208, 231, 255, 278, 301, 322, 322, 324, 440, 474, 477, 495, 504, 510], "highest_longitudinal_frequency_at_gamma_cm-1": 577, "frequencies_at_zone_boundary_cm-1": {"q = (1/2, 1/2, 0)": [-64, 71, 80, 107, 114, 131, 132, 157, 164, 173, 189, 204, 207, 228, 282, 285, 300, 304, 309, 337, 345, 370, 384, 498, 500, 515, 515], "q = (1/2, 1/2, 1/2)": [-62, 79, 107, 108, 123, 131, 137, 143, 157, 180, 184, 206, 218, 220, 262, 285, 292, 302, 329, 337, 341, 380, 382, 491, 500, 509, 526], "q = (1, 0, 1/2)": [23, 50, 77, 78, 83, 125, 131, 148, 159, 172, 177, 178, 188, 208, 242, 259, 300, 301, 325, 347, 356, 462, 467, 486, 494, 505, 505], "q = (1, 0, 0)": [38, 59, 75, 81, 83, 108, 127, 135, 165, 165, 174, 200, 206, 209, 247, 268, 279, 299, 311, 326, 331, 455, 457, 494, 500, 505, 554], "q = (0, 0, 1/2)": [61, 63, 73, 74, 89, 102, 130, 141, 145, 172, 182, 189, 202, 210, 242, 249, 261, 300, 301, 325, 335, 449, 488, 495, 504, 514, 567]}, "dispersion_cm-1": {"(ζ, 0, 0)": {"ζ = 0": [0, 0, 0, 76, 88, 108, 147, 147, 148, 173, 174, 190, 208, 208, 255, 259, 290, 301, 321, 324, 327, 442, 474, 495, 504, 510, 553], "ζ = 1/2*": [40, 45, 71, 80, 89, 96, 140, 144, 158, 171, 179, 185, 189, 218, 244, 269, 280, 300, 317, 325, 332, 449, 475, 495, 496, 505, 555], "ζ = 1": [38, 59, 75, 81, 83, 108, 127, 135, 165, 165, 174, 200, 206, 209, 247, 268, 279, 299, 311, 326, 331, 455, 457, 494, 500, 505, 554]}, "(0, ζ, 0)": {"ζ = 0": [0, 0, 0, 76, 81, 88, 146, 147, 156, 173, 174, 175, 195, 208, 231, 255, 278, 301, 321, 322, 379, 440, 474, 477, 504, 510, 577], "ζ = 1/2*": [-65, 68, 80, 112, 127, 128, 132, 142, 160, 172, 186, 212, 215, 222, 285, 290, 298, 304, 305, 334, 351, 356, 402, 484, 504, 508, 525], "ζ = 1": [38, 59, 75, 81, 83, 108, 127, 135, 165, 165, 174, 200, 206, 209, 247, 268, 279, 299, 311, 326, 331, 455, 457, 494, 500, 505, 554]}, "(0, 0, ζ)": {"ζ = 0": [0, 0, 0, 76, 88, 91, 147, 148, 162, 173, 174, 190, 193, 208, 232, 255, 278, 301, 321, 324, 342, 440, 474, 495, 504, 510, 571], "ζ = 1/4*": [33, 37, 57, 84, 86, 98, 139, 143, 151, 176, 177, 190, 195, 214, 222, 259, 273, 301, 313, 325, 335, 445, 482, 495, 504, 512, 569], "ζ = 1/2": [61, 63, 73, 74, 89, 102, 130, 141, 145, 172, 182, 189, 202, 210, 242, 249, 261, 300, 301, 325, 335, 449, 488, 495, 504, 514, 567]}}, "density_of_states": {"bin_width_cm-1": 40, "percent_of_modes": [1, 7, 10, 13, 11, 10, 8, 8, 8, 4, 3, 2, 10, 4, 0], "percent_imaginary": 1.4}, "mean_frequency_cm-1": null, "zero_point_energy_meV_per_atom": null, "vibrational_entropy_J_per_K_mol_atoms": null, "isochoric_heat_capacity_J_per_K_mol_atoms": null}, "structure": {"cell": {"a": 10.627, "b": 3.816, "c": 7.186, "beta": 123.77}, "sites": [["Ca", "2a", 0, 0, 0], ["Cu", "4i", 0.175, 0, 0.6083], ["F", "4i", -0.0009, 0, 0.6863], ["F", "4i", 0.2949, 0, 0.3909], ["F", "4i", 0.3513, 0, 0.899]], "relaxed_in": "r²SCAN", "starting_structure": "a calculated one from the Alexandria database"}, "ground_state": {"method": "r²SCAN", "program": "our DFT code", "energy_above_hull_meV_per_atom": 48, "magnetic_order": "antiferromagnetic"}, "notes_on_the_results": {"notes": ["There are imaginary modes at 4 of the 8 wavevectors that were calculated. The lowest calculated mode is 64i cm⁻¹ at q = (1/2, 1/2, 0). It has 66% of its kinetic energy on F and 32% on Ca. F moves furthest. So the crystal would distort at 0 K, unless zero-point motion prevents it. Heat can make such a structure stable, which harmonic phonons can't show.", "The sums over the modes don't count as values, since they need every mode to be real. With every imaginary mode, which is 1.4% of all, taken as a real one of the same size, the sums over the zone give a mean frequency of 256 cm⁻¹, a zero-point energy of 47.6 meV per atom, and at 298 K an entropy of 26.5 and a heat capacity of 21.5 J/(K·mol of atoms).", "The forces are those of its calculated antiferromagnetic order at 0 K.", "The remaining notes are on the crystal's structure and ground state.", "Without a U, the gap in r²SCAN of a compound with moments on an open d shell can be several times too narrow."]}, "run_times": {"this_property": ["Our DFT code, r²SCAN single point, 136 runs (spin-polarised): from 8 s (18 atoms, 96 k-points) to 72 s (36 atoms, 48 k-points) on 16 vCPUs, summing to 78 min.", "Our DFT code, PBEsol+U single point, 4 runs (18 atoms, spin-polarised): from 11 s (24 k-points, light settings) to 31 s (48 k-points) on 4 vCPUs (Intel Xeon), summing to 81 s.", "Our DFT code, PBEsol+U single point (18 atoms, 168 k-points, spin-polarised): 13 s on 16 vCPUs (AMD EPYC).", "Our DFT code, PBEsol+U search for the lowest filling of the orbitals, 2 runs (18 atoms, 12 k-points, spin-polarised, light settings): 9 to 29 s each on 4 vCPUs (Intel Xeon).", "Our DFT code, PBEsol+U relaxation (18 atoms, 48 k-points, spin-polarised, 6 steps): 31 s on 16 vCPUs (Intel Xeon).", "Our DFT code, PBEsol+U single point with band energies, 3 runs (18 atoms, 168 k-points, spin-polarised): from 14 s (bands at 67 k-points) to 47 s (bands at 156 k-points) on 16 vCPUs, summing to 80 s.", "Our DFT code, PBEsol+U DFPT permittivity and Born charges with their ground state (18 atoms, 48 k-points, further k-points of its own for the field's response, spin-polarised): 34 s on 16 vCPUs (Intel Xeon).", "phonopy, phonon spectrum and thermal properties from given force constants (9 atoms): 5 s on 4 vCPUs (AMD EPYC).", "phonopy, phonon density of states from given force constants (9 atoms): 3 s on 4 vCPUs (AMD EPYC).", "phonopy, phonon dispersion from given force constants (9 atoms): 2 s on 4 vCPUs (AMD EPYC).", "Together these used 22 vCPU-hours."]}}